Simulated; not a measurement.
{"formula": "FeNi12As3", "space_group": "P4/mmm", "property": "magnetic ground state among collinear orders", "method": {"name": "r²SCAN", "program": "dft", "known_error": "On metals of V to Ni other than oxides and halides in our tests, it told rightly whether a magnet has a net moment or is an antiferromagnet in 82 of 96, made strong magnets' net moments 14% too large on average, and gave moments to 13 of 22 that have no magnetic order. Its competing phases and elements may have used any of our builds. Put on one zero, their energies agreed within 0.13 meV per atom in nine of ten, but about one magnetic run in fifty ended in another state."}, "notes": ["The moments are spins alone, and a site's is that within a sphere whose radius is about 0.4 of its atom's shortest bond.", "A label such as Ni1 counts that element's sites, in the structure's order.", "Moments that are too large can reverse the polarisation's sign, as they do in iron.", "r²SCAN puts the magnetic metals Cr, Fe and Co too low in energy beside many of their compounds, so one that has been made can seem unstable, most of all where that element is among its competing phases.", "In our tests r²SCAN made most magnetic metals' net moments too large, a few by over half. A weak moment can be several times too large, and even a large one may not be real."], "caution": "Some of these results are doubtful; see the notes after them.", "structure": {"cell": {"a": 3.544, "c": 14.23}, "sites": [["Fe", "1a", 0, 0, 0], ["Ni", "1c", 0.5, 0.5, 0], ["Ni", "1d", 0.5, 0.5, 0.5], ["Ni", "2h", 0.5, 0.5, 0.2497], ["Ni", "4i", 0, 0.5, 0.122], ["Ni", "4i", 0, 0.5, 0.3744], ["As", "1b", 0, 0, 0.5], ["As", "2g", 0, 0, 0.2478]], "relaxed_in": "r²SCAN", "starting_structure": "a calculated one from the Alexandria database"}, "values": {"magnetic_order": "ferromagnetic", "kind_of_order_is_decided_in_this_method": false, "net_moment_μB_per_formula_unit": 9.05, "magnetisation_T": 0.59, "site_moments_μB": {"Fe": 3.25, "Ni1": 0.82, "Ni2": 0.36, "Ni3": 0.4, "Ni4": 0.63, "Ni5": 0.42, "As1": 0.05, "As2": 0.06}, "spin_polarisation_at_fermi_level_percent": -35, "list_of_orders": [{"order": "parallel spins", "energy_meV_per_magnetic_atom": 0}, {"order": "spins opposed in none of the Fe–Fe pairs at 3.54 Å, none at 5.01 Å and half at 14.23 Å", "energy_meV_per_magnetic_atom": 2.0}, {"order": "spins opposed in none of the Fe–Fe pairs at 3.54 Å, none at 5.01 Å and all at 14.23 Å", "energy_meV_per_magnetic_atom": 2.3}, {"order": "parallel spins with other moments on Ni", "energy_meV_per_magnetic_atom": 2.4}, {"order": "spins opposed in all of the Fe–Fe pairs at 3.54 Å, none at 5.01 Å and all at 14.23 Å", "energy_meV_per_magnetic_atom": 60}]}, "ground_state": {"method": "r²SCAN", "program": "dft", "energy_above_hull_meV_per_atom": 59}, "notes_on_the_results": {"notes": ["By their coarse meshes of k-points, the list's energies can be several meV off.", "The polarisation is averaged over about 0.1 eV, and is negative since it favours the minority spin.", "The magnetic order is undecided, since the lowest states are too close to rank with confidence. One of them has opposed spins and no net moment, and the values are for another.", "This is the lowest state found from ten collinear starts. The list's distances and energies, per magnetic atom, are from rougher runs with fewer k-points, on the structure relaxed from parallel spins. With the two compared states relaxed and with the full k-points, the best other state of short period (spins opposed in none of the pairs at 3.54 Å, none at 5.01 Å and all at 14.23 Å) lies 2.1 meV per magnetic atom higher. An order that turns over less often, as with two layers up and two down, or unevenly, as with one spin in four, lies closer to parallel spins, at +1.4 meV per magnetic atom with the full k-points, but isn't counted as the best other state. The list leaves out further states, from +37 up. The atoms that count as magnetic here are all of the Fe and 5/12 of the Ni."]}}